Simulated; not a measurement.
{"subject": "Diffusion of one Mo adatom on two layers of pseudomorphic Cu on Pt(111)", "series": ["Adatoms on two layers of pseudomorphic Cu on Pt(111), in which the adatom changes", "Mo adatoms on Pt(111), with a pseudomorphic cap beneath them, in which the cap changes"], "substrate": "The cell has Cu₃₂Pt₄₈ and one adatom, in 11.08 × 11.08 Å at 60°, and is 24.6 Å high. It was cut from the fcc crystal (a = 3.918 Å in PBEsol), with close-packed rows along x, and its lowest 32 atoms are held. The added element's arrangement is a chosen model, begun on the sites that continue the metal's own stacking, and wasn't compared with others, such as mixed, clustered or misfitted ones. The clean slab was relaxed in each semilocal method, also from one random shake, which found nothing lower by over 0.02 eV. No other reconstruction was tried, whatever the real face does.", "method": {"PBEsol": "Plane-wave PAW in the DFT code, with a cutoff of 420 eV (the middle of a smooth one), 3 × 3 k-points centred on Γ, Gaussian smearing of 0.15 eV extrapolated to zero, and a dipole correction. Spin is collinear, with a free moment. Each site and saddle is converged to 0.03 eV/Å on DFT's own forces, and each saddle's DFT curvature along its path is negative or nearly zero, unless a doubt says otherwise. Forces had an SCF tolerance of 1e-6 eV an atom, which is looser than the default. Each energy had the default, and the program's search for lower electronic states. In a magnetic slab that search keeps the order of the slab's moments.", "r²SCAN+rVV10": "Converged in the same way at its own lattice constant (+0.2%), with a cutoff of 570 eV. Its points began at PBEsol's, and it had no search of its own for other sites or paths.", "RPBE": "Converged in the same way at its own lattice constant (+1.9%), with a cutoff of 420 eV. Its points began at PBEsol's, and it had no search of its own for other sites or paths.", "search": "The learned potential PET-MAD-S v1.6.0, corrected to this case's 65 PBEsol points, proposed the structures. From 6 unlike places it found 4 sites and traced 13 paths between sites, and 4 exchanges with one surface atom, of which DFT followed the lowest if it came within about 0.6 eV of the hops. Every energy here is DFT's, but which sites a saddle joins, and the stability of each point in other directions, rest on that corrected potential.", "left_out": "The energies have no zero-point or thermal part, and no spin–orbit coupling. The cell is neutral, and the surface has no defects but those named."}, "known_errors": ["No measurement on a strained, capped, alloyed or partly covered metal was compared. Against 87 measured barriers on flat faces, mostly of metals, r²SCAN+rVV10's median error is 26% (0.08 eV), more often too high than too low, which misses our mark of 20%. Between cases that share an adatom or a substrate and differ by over 0.1 eV, it has the right order in 169 of 186 pairs, with a mean error of 47% of the mean difference. The measurements have errors too, and those of different laboratories sometimes differ severalfold. On the 67 that all three have, the median errors are 25% in r²SCAN+rVV10, 26% in PBEsol and 19% in RPBE.", "Against 26 measured adsorption energies of metal atoms, nearly all on metals, r²SCAN+rVV10's median error is 26% (0.53 eV; always guessing the measured median gives 15%), and it binds too strongly in 21. That misses our mark of 10%.", "A harder search from other starts, begun on another potential, was made for 24 random cases of this sort. It changed none of 31 barriers by over 0.03 eV, and 2 more had a value in only one of the searches. Rearranged structures are only met by chance, and it met one over 0.1 eV below the usual search's lowest in 1 of those cases. In one its lowest site was 1.6 eV (20%) higher.", "In 15 random cases on flat metals, two more layers with a finer k-mesh and more vacuum changed barriers by a mean of 0.01 eV (2% of their mean size) and at most 0.03 eV, and adsorption energies by a mean of 0.04 eV (1% or less of their mean size) and at most 0.14 eV. In 1 case the larger cell gave no barrier. In one more the two cells' lowest sites were unlike structures, 2.8 eV apart.", "In 11 random cases on flat metals, a wider cell changed barriers by a mean of 0.01 eV (3% of their mean size) and at most 0.07 eV, and adsorption energies by a mean of 0.04 eV (1% of their mean size) and at most 0.11 eV. In one more the two cells' lowest sites were unlike structures, 1.1 eV apart."], "meanings": "An adsorption energy is from the clean slab and the free atom, and is negative where the atom binds. A barrier for hopping is the highest saddle on the lowest route that was found from the adatom's lowest site to a copy of it, less that site's energy. A structure counts as rearranged, and not as a site, if an atom of the slab has left its place, or if the adatom lies over 2 Å below where it would touch the slab from above (by covalent radii). In an exchange the adatom takes a surface atom's place, and that atom becomes the adatom. Its barrier also counts from the lowest site.", "doubts": ["Some of these results are doubtful; see the notes after them."], "energies_eV": {"barrier for hopping, in the easiest direction": {"PBEsol": 0.241, "r²SCAN+rVV10": 0.21, "RPBE": 0.268}, "barrier for exchange with a surface atom": {"PBEsol": 0.044, "r²SCAN+rVV10": 0.041, "RPBE": 0.089}, "adsorption energy": {"PBEsol": -3.738, "r²SCAN+rVV10": -2.923, "RPBE": -2.303}, "adsorption energy in the rearranged structure": {"PBEsol": -4.417}}, "agreement_between_methods": ["The barrier for hopping spans 0.058 eV among these 3 methods, or 24% of their mean size.", "The adsorption energy spans 1.435 eV among these 3 methods, or 48% of their mean size.", "Of the easiest hop and exchange, exchange is lower in PBEsol, r²SCAN+rVV10 and RPBE.", "They agree on the sign of each energy that more than one of them gives."], "routes_in_PBEsol": {"barrier for hopping, in the easiest direction": "Routes of this height span the whole plane. On the corrected potential one of them has 3 moves, of 1.7, 0.0 and 1.7 Å, and advances by (-2.8, 0.0) Å. A move of under 0.3 Å is the surface's own rearrangement, such as a dimer's flip. At its highest saddle it is mostly the surface's atoms that move.", "barrier for exchange with a surface atom": "On the corrected potential the Cu atom that is pushed out ends 2.9 Å from where the adatom was."}, "sites_and_saddles_in_PBEsol": {"lowest site": {"place": "an hcp hollow (above an atom of the second layer)", "nearest_neighbours_A": "3 Cu at 2.41, 1 Cu at 2.52, 3 Cu at 2.83", "height_over_the_clean_slab's_outermost_atom_A": 0.77, "most_displaced_atom_of_the_slab": "Cu, by 0.69 Å", "adatom's_Bader_charge_e": 0.44, "adatom's_Hirshfeld_moment_muB": 1.98, "cell's_moment_muB": 2.6, "change_in_the_work_function_eV": -0.01, "atoms_around_the_adatom_A": "Mo 0.00 0.00 0.00; Cu -1.98 1.14 -0.76; Cu 0.00 -2.29 -0.76; Cu 1.98 1.14 -0.76; Cu 0.00 0.00 -2.52; Cu 2.38 -1.37 -0.68; Cu -2.38 -1.37 -0.68; Cu 0.00 2.75 -0.68; Cu -2.83 -0.03 -2.66; Cu -1.39 2.47 -2.66; Cu -1.44 -2.44 -2.66; Cu 1.44 -2.44 -2.66; Cu 2.83 -0.03 -2.66; Cu 1.40 2.47 -2.66"}, "saddle of the hop": {"energy_over_the_lowest_site_eV": 0.241, "nearest_neighbours_A": "1 Cu at 2.40, 1 Cu at 2.41, 1 Cu at 2.42, 1 Cu at 2.64, 1 Cu at 2.67, 1 Cu at 2.69, 1 Cu at 2.77", "height_over_the_clean_slab's_outermost_atom_A": 0.45, "most_displaced_atom_of_the_slab": "Cu, by 1.02 Å, with its neighbours 1 Cu at 2.32, 1 Cu at 2.34, 1 Mo at 2.42, 1 Cu at 2.45, 1 Cu at 2.50, 1 Cu at 2.56, 1 Cu at 2.64 Å", "adatom's_Bader_charge_e": 0.45, "adatom's_Hirshfeld_moment_muB": 2.14, "cell's_moment_muB": 3.17, "change_in_the_work_function_eV": 0.05, "adatom's_rough_share_of_the_motion_along_the_path": 0.04, "atoms_around_the_adatom_A": "Mo 0.00 0.00 0.00; Cu 0.67 2.27 -0.41; Cu 1.59 -1.74 -0.50; Cu -2.32 -0.49 -0.49; Cu 1.43 0.45 -2.17; Cu -1.15 0.80 -2.27; Cu -0.34 -1.67 -2.09; Cu -1.96 1.93 -0.32; Cu 2.89 1.30 -0.37; Cu -0.07 -3.56 -0.39; Cu 0.04 3.27 -2.40; Cu -2.68 -3.03 -0.46; Cu 4.01 -1.03 -0.42; Cu 2.89 -1.82 -2.40; Cu -3.02 -1.66 -2.37"}, "saddle of the exchange": {"energy_over_the_lowest_site_eV": 0.044, "nearest_neighbours_A": "1 Cu at 2.40, 1 Cu at 2.41, 1 Cu at 2.42, 1 Cu at 2.46, 2 Cu at 2.75", "height_over_the_clean_slab's_outermost_atom_A": 0.44, "most_displaced_atom_of_the_slab": "Cu, by 1.00 Å, with its neighbours 1 Cu at 2.31, 1 Cu at 2.33, 1 Mo at 2.41, 1 Cu at 2.43, 1 Cu at 2.46, 1 Cu at 2.60 Å", "adatom's_Bader_charge_e": 0.48, "adatom's_Hirshfeld_moment_muB": 1.91, "cell's_moment_muB": 2.49, "change_in_the_work_function_eV": 0.11, "adatom's_rough_share_of_the_motion_along_the_path": 0.31, "atoms_around_the_adatom_A": "Mo 0.00 0.00 0.00; Cu 0.36 0.31 -2.36; Cu 0.28 -2.38 -0.27; Cu -1.90 1.46 -0.33; Cu 2.02 1.33 -0.43; Cu 2.52 -1.06 -0.31; Cu -2.37 -1.36 -0.33; Cu 0.21 3.16 -0.38; Cu -1.10 -2.18 -2.26; Cu -2.48 0.15 -2.27; Cu 1.62 -2.10 -2.32; Cu -1.13 2.62 -2.32; Cu 3.05 0.20 -2.34; Cu 1.64 2.67 -2.36"}, "end of the exchange": {"nearest_neighbours_A": "1 Cu at 2.46, 1 Cu at 2.54, 2 Cu at 2.56, 2 Cu at 2.72, 2 Cu at 2.74, 2 Cu at 2.81", "height_over_the_clean_slab's_outermost_atom_A": 0.08, "most_displaced_atom_of_the_slab": "Cu, by 2.52 Å, with its neighbours 2 Cu at 2.37, 1 Mo at 2.46 Å", "place": "in the place of the atom that it pushed out", "adatom's_Bader_charge_e": 0.49, "adatom's_Hirshfeld_moment_muB": 1.43, "cell's_moment_muB": 2.34, "change_in_the_work_function_eV": -0.04, "atoms_around_the_adatom_A": "Mo 0.00 0.00 0.00; Cu -1.53 -0.88 1.71; Cu -1.41 -0.82 -1.94; Cu 1.41 -0.84 -1.96; Cu -0.03 1.64 -1.96; Cu 2.72 0.00 -0.05; Cu 1.35 2.36 -0.05; Cu 1.37 -2.37 -0.04; Cu -1.37 2.37 -0.04; Cu -2.81 0.09 -0.03; Cu -1.33 -2.47 -0.03; Cu 2.75 1.59 -1.93; Cu 0.02 -3.20 -1.94; Cu -2.76 1.61 -1.94"}, "rearranged structure": {"energy_over_the_lowest_site_eV": -0.679, "nearest_neighbours_A": "1 Cu at 2.54, 1 Cu at 2.56, 1 Cu at 2.65, 1 Cu at 2.73, 1 Cu at 2.74, 1 Cu at 2.77, 1 Cu at 2.79, 1 Cu at 2.83, 1 Cu at 2.84, 1 Cu at 2.97", "height_over_the_clean_slab's_outermost_atom_A": 0.16, "most_displaced_atom_of_the_slab": "Cu, by 3.15 Å, with its neighbours 1 Cu at 2.27, 1 Cu at 2.32, 1 Cu at 2.35, 1 Cu at 2.51 Å", "adatom's_Bader_charge_e": 0.51, "adatom's_Hirshfeld_moment_muB": 2.13, "cell's_moment_muB": 3.01, "change_in_the_work_function_eV": 0.1, "atoms_around_the_adatom_A": "Mo 0.00 0.00 0.00; Cu 0.22 1.47 -2.06; Cu -1.23 -0.93 -2.04; Cu 1.47 -0.87 -2.03; Cu -2.67 -0.56 -0.13; Cu -0.60 2.67 -0.17; Cu 1.42 -2.38 -0.12; Cu 1.73 2.19 -0.11; Cu -1.20 -2.56 -0.12; Cu 2.84 -0.13 -0.12; Cu -2.41 1.60 0.68; Cu -2.59 1.52 -1.82; Cu 2.92 1.44 -2.06; Cu 0.15 -3.28 -2.03"}}, "clean_surface": {"work_function_eV": {"PBEsol": 4.51, "r²SCAN+rVV10": 4.47, "RPBE": 4.22}, "top_layer's_d_band_centre_from_the_Fermi_level_eV": {"PBEsol": {"Cu": -2.22}}, "largest_Hirshfeld_moment_of_an_atom_muB": {"PBEsol": 0.0, "r²SCAN+rVV10": 0.27, "RPBE": 0.0}}, "free_atom": {"moment_muB": {"PBEsol": 6.0, "r²SCAN+rVV10": 6.0, "RPBE": 6.0}}, "notes_on_the_results": {"doubts": ["In PBEsol the routes are those of an earlier round of the search. The last round's corrected potential lost one of them, or put its site or top at a point that DFT hadn't converged, within 0.1 eV.", "The search met a structure in which the atom has gone beneath the surface, or displaced or reacted with its atoms, and which is 0.68 eV lower in PBEsol. So any barriers are those of a metastable adatom, and the barrier to that structure, which wasn't calculated, may be lower.", "In PBEsol a path between sites that is lower than the hop leads down into a rearranged structure, on the corrected potential. It wasn't counted as a hop, so the atom may well sink or react before it hops, and no rates are given.", "At the lowest site the atom lies at least partly within the top layer, so it is no ordinary adatom, and a hop's barrier includes its climb out.", "For the lowest site and saddle of the exchange, the program warned in r²SCAN+rVV10 that it couldn't confirm the electronic state as the lowest.", "The methods give the adatom unlike spins at its lowest site, with 2.0 μB in PBEsol, 3.0 μB in r²SCAN+rVV10 and 2.7 μB in RPBE.", "The clean slab is magnetic in r²SCAN+rVV10 (up to 0.27 μB on an atom), but not in PBEsol and RPBE. That magnetism may be an error of the functional, which its values then carry."]}, "run_times": ["r²SCAN+rVV10 relaxation of a bulk metal in the DFT code (1 atoms): 10 s on 8 vCPUs (AMD EPYC).", "r²SCAN+rVV10 relaxation of a clean slab (80 atoms): 1,459 s on 16 vCPUs (AMD EPYC).", "PBEsol relaxation of a bulk metal in the DFT code (1 atoms): 7 s on 8 vCPUs (AMD EPYC).", "PBEsol relaxation of a clean slab, 2 runs (80 atoms): 58 to 289 s each on 16 vCPUs (AMD EPYC).", "search for sites and paths on the learned potential PET-MAD-S v1.6.0 (81 atoms): 151 s on 8 vCPUs (Intel Xeon).", "PBEsol single points that steer the search in the DFT code, 17 runs (81 atoms): 11 to 43 s each on one H100.", "search for sites and paths on the learned potential PET-MAD-S v1.6.0, corrected to the DFT points so far, 6 runs (81 atoms): 788 to 3,946 s each on 8 vCPUs (Intel Xeon).", "PBEsol points that settle a minimum, and its search for lower states, in the DFT code, 5 runs (81 atoms): 31 to 44 s each on one H100.", "PBEsol points that settle a saddle, and its search for lower states, in the DFT code, 8 runs (81 atoms): 44 to 93 s each on one H100.", "search for sites and paths on the learned potential PET-MAD-S v1.6.0, corrected to the DFT points so far, 5 runs (81 atoms): 811 to 2,362 s each on 16 vCPUs (AMD EPYC, Intel Xeon).", "PBEsol single point of a clean slab, with the search for lower states, in the DFT code (80 atoms): 420 s on 16 vCPUs (Intel Xeon 6975P-C).", "PBEsol states of a free atom in the DFT code (1 atoms): 10 s on 8 vCPUs (AMD EPYC).", "r²SCAN+rVV10 single point of a clean slab, with the search for lower states, in the DFT code (80 atoms): 1,863 s on 16 vCPUs (Intel Xeon).", "r²SCAN+rVV10 states of a free atom in the DFT code (1 atoms): 34 s on 8 vCPUs (AMD EPYC).", "r²SCAN+rVV10 points that settle a minimum, and its search for lower states, in the DFT code, 2 runs (81 atoms): 72 to 103 s each on one H100.", "r²SCAN+rVV10 points that settle a saddle, and its search for lower states, in the DFT code, 3 runs (81 atoms): 90 to 243 s each on one H100.", "RPBE relaxation of a bulk metal in the DFT code (1 atoms): 8 s on 8 vCPUs (AMD EPYC).", "RPBE relaxation of a clean slab, 2 runs (80 atoms): 81 to 324 s each on 16 vCPUs (AMD EPYC).", "RPBE single point of a clean slab, with the search for lower states, in the DFT code (80 atoms): 510 s on 16 vCPUs (Intel Xeon 6975P-C).", "RPBE states of a free atom in the DFT code (1 atoms): 9 s on 8 vCPUs (AMD EPYC).", "RPBE points that settle a minimum, and its search for lower states, in the DFT code, 2 runs (81 atoms): 62 to 84 s each on one H100.", "RPBE points that settle a saddle, and its search for lower states, in the DFT code, 3 runs (81 atoms): 49 to 136 s each on one H100."]}